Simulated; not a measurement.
{"formula": "Ta9NbO25", "space_group": "I-4", "property": "spin–orbit splittings at the band edges", "method": {"name": "r²SCAN with spin–orbit coupling", "program": "dft", "known_error": "In our tests on 11 semiconductors with no atom heavier than tellurium, r²SCAN's split-off energies were typically 5% under the measured ones (in Carrier and Wei, arXiv:cond-mat/0403409), while its gaps are usually too narrow, and its spin splittings have had only one test against measurement (Sakano et al., arXiv:1205.3005)."}, "notes": ["The bands, and so the gap, were made self-consistent with spin–orbit coupling, with no atom moved.", "Coordinates of k are in the reciprocal axes of the conventional cell.", "The remaining notes are on the crystal's structure and ground state.", "In a wide-gap oxide of Ti, V, Nb, Ta, Mo or W, the gap in r²SCAN is typically 0 to 15% below the measured edge of absorption, by our tests."], "structure": {"cell": {"a": 15.835, "c": 3.821}, "sites": [["Ta", "2a", 0, 0, 0], ["Ta", "8g", 0.1008, 0.22, 0.0051], ["Ta", "8g", 0.1207, 0.6795, 0.9912], ["Nb", "2c", 0, 0.5, 0.25], ["O", "2b", 0, 0, 0.5], ["O", "8g", 0.0129, 0.7217, 0.9999], ["O", "8g", 0.0507, 0.1157, 0.0031], ["O", "8g", 0.0598, 0.4221, 0.5085], ["O", "8g", 0.1124, 0.2517, 0.5048], ["O", "8g", 0.1497, 0.6606, 0.4936], ["O", "8g", 0.177, 0.7859, 0.9957]], "relaxed_in": "r²SCAN", "starting_structure": "a guess, made by putting other elements into another crystal's structure, and relaxing or resizing it with learned potentials"}, "values": {"r²SCAN_gap_without_the_coupling_eV": 3.37, "r²SCAN_gap_with_the_coupling_eV": 3.33, "valence_top_at": "zone-boundary point k = (0.5, 0.5, 0.5)", "conduction_bottom_at": "near k = (0.54, 0.38, 0)", "valence_spin_splitting_meV": 3, "conduction_spin_splitting_meV": 21, "conduction_spin_splitting_coefficient_α_eV_Å": 0.2}, "ground_state": {"method": "r²SCAN", "program": "dft", "energy_above_hull_meV_per_atom": 0, "magnetic_order": "none"}, "notes_on_the_results": {"notes": ["Without the coupling, neither edge is a threefold level that lies clear of the other bands, so no split-off energy is given.", "Spins at the valence edge: the band's two branches lie 3.1 meV apart. The edge is a valley away from the k-points at which time reversal makes them meet, so it has no linear coefficient.", "Spins at the conduction edge: the band's two branches lie 21 meV apart. The edge lies 0.052 Å⁻¹ from the zone-boundary point k = (0.5, 0.5, 0), where time reversal makes them meet, and 4.8 meV lower than the band there. Near that point they part by 2αk, with a linear coefficient α of 0.20 eV Å along [1 −2 0] and next to nothing across it. The spins keep mostly to one axis, roughly along [2 −1 0]. Their component along it makes up 99% of their squared length, with each direction of k weighted by its splitting squared. The points that are equivalent to it, or nearly, have other axes, and over them all the share is 50%. Rashba's pattern makes up 16% of the spins' squared length, with the same weights."]}, "run_times": {"this_property": ["r²SCAN+SOC single point with band energies (35 atoms, 24 k-points, with a search for the band edges over many further k-points): 1.7 min on 16 vCPUs (AMD EPYC)."]}}